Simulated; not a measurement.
{"formula": "Y5Sc2", "space_group": "C2/c", "property": "plasma frequency and Fermi velocity", "method": {"name": "r²SCAN", "program": "The DFT code and BoltzTraP2 26.3.1", "known_error": "In our tests on 28 metals, its plasma frequencies missed the measured ones by 13% in the median and were mostly too high, most of all in the magnets Fe and FeSn, at 1.7 and 2.6 times the measured."}, "notes": ["BoltzTraP2 interpolated the bands from 2643 irreducible k-points. The sums over the Fermi surface are at 300 K, without spin–orbit coupling. The plasma frequency is Drude's, unscreened. All electrons are taken to have one mean free path λ, which isn't calculated. Correlations that make electrons heavier are left out.", "These are the figures of the magnetic order that is given, and can change much with that order.", "The remaining notes are on the crystal's structure and ground state.", "r²SCAN can give a metal moments that are too large, or that the real one lacks, and can choose the wrong order."], "caution": "The crystal's structure or ground state is in some doubt; see the notes after the results.", "structure": {"cell": {"a": 15.632, "b": 6.137, "c": 9.108, "beta": 94.11}, "sites": [["Y", "4e", 0, 0.178, 0.25], ["Y", "8f", 0.1373, 0.1716, 0.9616], ["Y", "8f", 0.216, 0.3395, 0.3219], ["Sc", "8f", 0.0698, 0.3368, 0.6071]], "relaxed_in": "r²SCAN", "starting_structure": "a calculated one from the Alexandria database"}, "values": {"plasma_frequency_eV": 2.36, "rms_fermi_velocity_1e5_m_per_s": 2.71, "resistivity_times_mean_free_path_1e-16_ohm_m2": 25.6, "lowest_plasma_frequency_eV": 2.09, "highest_plasma_frequency_eV": 2.72, "resistivity_times_mean_free_path_along_best_axis_1e-16_ohm_m2": 20.2, "resistivity_times_mean_free_path_along_worst_axis_1e-16_ohm_m2": 31.4, "spin_polarisation_of_current_percent": 19}, "ground_state": {"method": "r²SCAN", "program": "dft", "energy_above_hull_meV_per_atom": 30, "magnetic_order": "ferromagnetic", "kind_of_order_is_decided_in_this_method": false}, "notes_on_the_results": {"notes": ["The plasma frequency is 2.72 eV at 6° from [101], 2.22 at 24° from [10−1] and 2.09 along b, with a root mean square of 2.36.", "The resistivity times λ is 20.2 × 10⁻¹⁶ Ω m² at 6° from [101], 28.2 at 24° from [10−1] and 31.4 along b, with a harmonic mean of 25.6.", "The mean plasma frequency is 1.82 eV for the majority spin and 1.50 eV for the minority spin, which add in squares. In these sums the two spins have 0.43 and 0.47 states per eV and atom, with root-mean-square velocities of 3.02 and 2.40 × 10⁵ m/s. With one relaxation time, the current's spin polarisation is 19%, in favour of the majority spin.", "The remaining notes are on the crystal's structure and ground state.", "The magnetic order is undecided, since the lowest states are too close to rank with confidence."]}, "run_times": {"this_property": ["r²SCAN single point with band energies, 14 runs (14 atoms, 240 k-points, spin-polarised): from 64 s (bands at 58 k-points) to 2.3 min (bands at 529 k-points) on 16 vCPUs (AMD EPYC), summing to 26 min.", "BoltzTraP2, band interpolation and Boltzmann transport, 5 runs (14 atoms): from 4 s (25 bands, 164 irreducible k-points) to 60 s (25 bands, 2,643 irreducible k-points) on 4 vCPUs (AMD EPYC), summing to 89 s.", "Together these used 6.9 vCPU-hours."]}}